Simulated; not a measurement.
{"material": "amorphous C₆₅B₂₅N₁₀ at 2.802 g/cm³", "nominal_atomic_percent": {"B": 25.0, "C": 65.0, "N": 10.0}, "how_its_cells_were_made": "Learned potentials (NEPs) cooled 6 melts of about 101 atoms (starting temperature 4500 to 5100 K) at 10 to 39 K/ps, at the stated density. Of several coolings of each, the amorphous one of lowest energy was annealed by the learned potential PET-MAD. The amorphous ones were 3 from NEP89. VASP, in r²SCAN+rVV10 without spin, then relaxed each glass's atoms at 0 K. Springs hindered gas molecules from forming while it was hot. The density is an input. So fast a quench leaves far more dangling bonds than a real film has, and the composition may really crystallise or unmix.", "cells": 3, "density": {"method": "It's an input.", "g_per_cm3": 2.8}, "pressure": {"method": "The static pressure at that density, in r²SCAN+rVV10 by our DFT code.", "known_error": "It was within 1.5 GPa of VASP's in 19 films. It depends on the quench, and isn't a prediction of a deposited film's stress.", "gpa": 8.7}, "thermal_conductivity": {"method": "Calculated by the harmonic theory of Allen and Feldman, in r²SCAN+rVV10 without spin, by our plane-wave PAW DFT code. That relaxed each cell's atoms again at its volume, to 0.003 eV/Å, and found its force constants by perturbation theory, at 500 eV and the k-point (¼, ¼, ¼). They were interpolated to 4×4×4 wavevectors. The long-ranged forces of the Born charges are left out in every cell, and the levels there are smeared by 0.05 eV. A mode's diffusivity sums its couplings to the others by the heat flux, and we gave that sum's delta function a Gaussian's standard deviation of 2.6 to 2.7 meV, which is four spacings of the lower half of the modes. The modes have Bose–Einstein statistics, and the structure is frozen at every temperature. Anharmonicity, the long free paths of sound waves, any electrons' heat and a film's interfaces are left out.", "known_error": "It failed its check, and can read far too low. For 17 films of silicon nitride, silicon and carbon at room temperature, it gave a median 0.7 of the measured value, and 0.4 to 1.0 for eight in ten. It told them apart no better than one constant does. Hydrogenated silicon came out at a third of the measured value, and a bulk diamond-like carbon at under a tenth. Three carbon films read 0.8 to 1.5 at room temperature, and 0.4 to 0.9 at 100 K.", "numerical_tests": "In tests on ten networks' cells, more k-points moved the value at 300 K by 1% or less, and the Born charges' forces by up to 3%. Twice the atoms raised silicon's by 11%. VASP's force constants, with our own sum, agreed within about 1% in one cell.", "cautions": ["Some of these results are doubtful; see the notes after them."], "at_300_k_w_per_m_k": 2.0, "its_standard_error_over_the_cells": 0.07, "by_cell_at_300_k_w_per_m_k": {"1": 1.86, "2": 2.05, "3": 2.08}, "thermal_diffusivity_at_300_k_mm2_per_s": 0.907, "by_temperature_w_per_m_k": {"100 K": 0.451, "150 K": 0.869, "200 K": 1.29, "250 K": 1.67, "300 K": 2.0, "400 K": 2.47, "500 K": 2.78, "600 K": 2.99}, "notes_on_the_results": {"cautions": ["In cell 3, halving or doubling the Gaussian changes the value at 300 K by 11%.", "In every cell, halving or doubling the Gaussian changes the value at 100 K by 24 to 35%.", "Cell 1: Its response to a field was very uneven, or off by over 10% by the program's estimate, so it was run again without the field."]}}, "minimum_thermal_conductivity": {"method": "Cahill and Pohl's formula, for comparison, with the speeds of sound from Voigt's averages of VASP's r²SCAN+rVV10 elastic constants. For those a learned potential proposed how the ions follow a strain.", "known_error": "For 17 films, the value at 300 K was a median 0.75 of the measured one, and 0.55 to 1.5 for eight in ten. It told them apart no better than one constant does.", "longitudinal_and_transverse_speeds_km_per_s": [13.5, 8.05], "at_300_k_w_per_m_k": 1.9, "at_high_temperature_w_per_m_k": 4.5}, "thermodynamics": {"method": "Our harmonic sums over the same r²SCAN+rVV10 modes of our DFT code, at constant volume.", "known_error": "They weren't checked against measurements. They leave out anharmonicity, expansion, the glass transition and the configurational entropy.", "heat_capacity_j_per_g_k": {"100 K": 0.0991, "150 K": 0.246, "200 K": 0.424, "250 K": 0.609, "300 K": 0.786, "400 K": 1.09, "500 K": 1.32, "600 K": 1.49}, "vibrational_entropy_at_300_k_j_per_k_and_mole_of_atoms": 5.23, "zero_point_energy_mev_per_atom": 155.0}, "vibrations": {"method": "Our sums over the same harmonic r²SCAN+rVV10 modes and Allen–Feldman diffusivities of our DFT code, with the cells pooled. A participation ratio is 1 where all atoms share a mode's energy equally.", "known_error": "They weren't checked against measurements. In four cells of various glasses, VASP's wavenumbers agreed within about 5 cm⁻¹ (root mean square). So small a cell describes the lowest band poorly, and overstates a localised mode's participation ratio.", "columns": ["per cent of the modes", "their mean diffusivity in mm²/s", "per cent of the conductivity at 300 K", "their mean participation ratio at Γ"], "by_wavenumber_per_cm": {"0 to 100": [0.2, 5.76, 2.7, null], "100 to 200": [1.6, 2.613, 11.4, 0.19], "200 to 300": [4.3, 1.309, 14.8, 0.45], "300 to 400": [6.5, 1.034, 15.7, 0.46], "400 to 500": [8.0, 0.918, 14.8, 0.47], "500 to 600": [9.3, 0.867, 13.7, 0.52], "600 to 700": [10.2, 0.767, 10.9, 0.51], "700 to 800": [9.9, 0.672, 7.3, 0.5], "800 to 900": [7.6, 0.605, 4.0, 0.43], "900 to 1000": [7.5, 0.47, 2.3, 0.37], "1000 to 1100": [8.0, 0.338, 1.3, 0.35], "1100 to 1200": [7.8, 0.223, 0.6, 0.31], "1200 to 1300": [6.8, 0.115, 0.2, 0.23], "1300 to 1400": [5.1, 0.071, 0.1, 0.13], "1400 to 1500": [4.4, 0.041, 0.0, 0.1], "1500 to 1600": [2.0, 0.019, 0.0, 0.06], "1600 to 1700": [0.8, 0.009, 0.0, 0.03]}}, "notes_on_the_results": {"remarks": ["3 of the 6 melts ended with crystallites or stacked layers, and are left out."]}, "run_times": ["r²SCAN+rVV10 relaxation, perturbation theory with a field and Allen–Feldman sums in our DFT code (97 atoms): 309 s on 16 vCPUs (AMD EPYC).", "r²SCAN+rVV10 relaxation, perturbation theory and Allen–Feldman sums in our DFT code, 3 runs (97 to 103 atoms): 242 to 287 s each on 16 vCPUs (AMD EPYC)."]}